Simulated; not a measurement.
{"formula": "CaNiCN", "space_group": "P4/nmm", "property": "electric field gradients and quadrupole couplings", "method": {"name": "r²SCAN", "program": "our DFT code", "known_error": "In our tests on 74 crystals, 83 quadrupole couplings of various elements lay typically 10% from the measured ones, and within 25% four times in five, though small ones can be far off."}, "notes": ["The gradients are for atoms at rest. Vzz is the tensor's principal value of largest size. A coupling is the size of eQVzz/h, for the isotope's tabulated quadrupole moment Q (Stone, IAEA, INDC(NDS)-0833, 2021).", "The gradient at Ni is less sure than the known error says. In our repeats of gradients over 0.3 × 10²¹ V/m² that passed our other checks, our DFT code's and VASP's sizes differed by over a quarter at 17 of 48 sites of Ni and 12 of 44 of Ir, against 4% of all others."], "caution": "Some of these results are doubtful; see the notes after them.", "values": {"sites": {"Ca": {"Vzz_1e21_V_per_m2": 0.57, "asymmetry": 0.0, "isotope": "43Ca", "quadrupole_coupling_size_MHz": 0.565, "highest_NQR_line_MHz": 0.121}, "Ni": {"Vzz_1e21_V_per_m2": -1.6, "asymmetry": 0.0, "isotope": "61Ni", "quadrupole_coupling_size_MHz": 6.26, "highest_NQR_line_MHz": 3.13}, "C": {"Vzz_1e21_V_per_m2": -2.52, "asymmetry": 0.0}, "N": {"Vzz_1e21_V_per_m2": 0.6, "asymmetry": 0.0, "Vzz_axis": "along c (towards a neighbouring C)", "isotope": "14N", "quadrupole_coupling_size_MHz": 0.299, "highest_NQR_line_MHz": 0.224}}}, "structure": {"origin_choice": 2, "cell": {"a": 3.443, "c": 7.416}, "sites": [["Ca", "2c", 0.25, 0.25, 0.3358], ["Ni", "2a", 0.75, 0.25, 0], ["C", "2c", 0.25, 0.25, 0.8399], ["N", "2c", 0.25, 0.25, 0.6613]], "relaxed_in": "r²SCAN", "starting_structure": "a calculated one from the Alexandria database"}, "ground_state": {"method": "r²SCAN", "program": "our DFT code", "energy_above_hull_meV_per_atom": 45, "magnetic_order": "none"}, "notes_on_the_results": {"notes": ["By Löwdin's projections, N's p orbital along the axis of Vzz holds 1.31 electrons, and the two across it 1.40 each on average. These counts move charge from anions to cations, so they compare only between sites with like neighbours, and to about 0.03 electron. In our tests an imbalance of under 0.2 electron followed the gradient poorly.", "At Ca, Ni and C, a coarser mesh of k-points may change the gradient by up to a quarter, or by 0.04 × 10²¹ V/m² where it is small."]}, "run_times": {"this_property": ["Our DFT code, r²SCAN single point with electric field gradients (8 atoms, 4,536 k-points): 13 s on 16 vCPUs (AMD EPYC).", "Our DFT code, r²SCAN single point with electric field gradients (8 atoms, 2,028 k-points): 16 s on 4 vCPUs (AMD EPYC).", "Our DFT code, r²SCAN single point (8 atoms, 968 k-points): 13 s on 4 vCPUs (AMD EPYC).", "Together these used 5.4 vCPU-minutes."]}}